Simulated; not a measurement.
{"formula": "AuTe2I", "space_group": "Pmma", "property": "phonon-limited electrical resistivity", "method": {"name": "An attempt at harmonic phonons and their coupling to the electrons by linear response in r²SCAN, without spin–orbit coupling, and then at the Boltzmann equation, whose result our own script scales to the converged plasma energy", "program": "dft", "known_error": "In our tests, several metals that have been made had an imaginary phonon in PBEsol, and of the 48 that didn't, three had one in r²SCAN."}, "notes": ["Spin–orbit coupling is left out, which may matter with Au.", "The second relaxation and the linear response have no dispersion forces."], "caution": "Some of these results are doubtful; see the notes after them.", "structure": {"cell": {"a": 12.763, "b": 4.075, "c": 4.764}, "sites": [["Au", "2a", 0, 0, 0], ["Te", "4j", 0.0811, 0.5, 0.3036], ["I", "2e", 0.25, 0, 0.7709]], "relaxed_in": "r²SCAN+rVV10", "starting_structure": "a measured one from the Crystallography Open Database"}, "values": {"resistivity_300K_microohm_cm": null}, "ground_state": {"method": "r²SCAN+rVV10", "program": "dft", "energy_above_hull_meV_per_atom": 0, "magnetic_order": "none"}, "notes_on_the_results": {"notes": ["No value is given. It is a semimetal or a poor metal, with a plasma energy of 0.9 eV in r²SCAN, whose few carriers depend too much on the functional and the mesh. There were 3 runs, in which the phonons' mesh, the k-points and the Fermi surface's mesh stood for supercells of the following widths. At 12, 37 and 98 Å, some phonons came out imaginary between the calculated wavevectors. At 14, 29 and 115 Å, the same happened. At 18, 36 and 107 Å, the plasma energy was too low, and λ was 0.11.", "The run's numbers follow all the same. They may be far off.", "The DFT code relaxed the crystal again in r²SCAN, where its volume is 3.2% larger. Linear response gave its harmonic phonons and their coupling to the electrons, on a mesh that stands for a supercell 18 Å wide. The electrons' smearing of 0.4 eV, with which the phonons were calculated, can hide a weak charge-density wave. For the sums over the Fermi surface, the phonons and their coupling were interpolated onto a much denser mesh.", "By the Boltzmann equation, phonons give a perfect crystal 187 μΩ cm at 300 K, as the inverse of its mean conductivity. It is 481 along a, 101 along b and 247 along c.", "Carriers, in r²SCAN: a plasma energy of 0.90 eV, 0.08 states per eV per atom at the Fermi level, and a root mean square speed of 0.35 × 10⁶ m/s. The plasma energy is a root mean square over directions. It is 0.558 along a, 1.26 along b and 0.738 along c.", "Scattering: λ = 0.11, and λ_tr = 0.13 with each collision counted by how much it turns the current. Half of λ_tr comes from phonons under 5.7 meV. The lifetime, by Drude's formula, is 32.2 fs.", "In μΩ cm, the resistivity is 1207 λ_tr over the square of the plasma energy in eV, times 0.99 for how fully 300 K excites the phonons, and times 1.00 for the rest: the current favours the states that scatter least, and the bands change within kT of the Fermi level. With only the temperature and the phonons' excitation changed, as in Ziman's formula, it rises by 0.342% per K at 300 K, and falls to 41.6 μΩ cm at 77 K, where that formula errs high. Half of the resistivity at 77 K comes from phonons under 4.8 meV.", "The mean free path, weighted by the current, is 13.8 nm. A square wire 8 nm wide along b, the best of three directions at right angles, would have 141 μΩ cm, if its walls scatter every electron diffusely. Wires in other directions may differ: in our two tests on cubic metals, they gave up to 7% more in NiAl, and about twice as much in ReO₃.", "By Drude's formula, the resistivity is scaled from the plasma energy on the Fermi surface's mesh to the converged one. The mean free path isn't scaled, and its change with the mesh isn't given. With an eighth of the points on the mesh for the Fermi surface, the resistivity comes out 14% lower, and changes by up to 18% along single directions, and the wire's differs by 12%. That is usually mostly the coarser mesh's own error, and no error bar. The full mesh's density of states is within 3% of the converged one. These numbers are from the run at 18, 36 and 107 Å. At q = (0, 0, 0.5), q = (0, 0.5, 0.5), q = (0.5, 0, 0), q = (0.5, 0, 0.5) and q = (0.5, 0.5, 0) in the reciprocal axes of the cell that is given, where a distortion would double the primitive cell, the phonons are merely interpolated, so an instability there could be missed. The usual correction of the interpolated phonons, from a finer mesh of k-points, couldn't be had, so they are interpolated plainly, which can put λ a fifth or more off.", "The remaining notes are on the crystal's structure and ground state.", "Spin–orbit coupling takes the ground state's density of states at the Fermi level from 0.08 to 0.11 per eV per atom."]}, "run_times": {"this_property": ["r²SCAN single point (8 atoms, 40 k-points): 11 s on 4 vCPUs (Intel Xeon).", "r²SCAN relaxation, 2 runs (8 atoms): 14 s (168 k-points, 7 steps) and 18 s (360 k-points, 5 steps) on 16 vCPUs (Intel Xeon).", "r²SCAN DFPT electron–phonon coupling with its ground state, Boltzmann resistivity and Eliashberg equations, completed despite an imaginary phonon, 2 runs (8 atoms): 2.1 h (96 k-points, 12-point q-mesh, 6,144-point fine k- and q-mesh) and 2.4 h (243 k-points, 9-point q-mesh, 4,608-point fine k- and q-mesh) on 60 vCPUs (Intel Xeon).", "r²SCAN DFPT electron–phonon coupling with its ground state, Boltzmann resistivity and Eliashberg equations (8 atoms, 144 k-points, 18-point q-mesh, 3,888-point fine k- and q-mesh): 14 h on 60 vCPUs (Intel Xeon).", "Together these used 1125 vCPU-hours."]}}